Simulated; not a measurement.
{"formula": "YbFe2O4", "space_group": "C2/m", "property": "magnetic moments under pressure", "method": {"name": "r²SCAN+U (U = 2.5 eV on Fe), from cells of slightly less and more volume with the shape and atoms relaxed, at 0 K", "program": "dft", "known_error": "In our tests of r²SCAN on three strongly magnetic metals, the net moment's fall with pressure was within 12% of the measured one in two of them, but three times too small in YFe₂, and in 29 crystals whose d ln m/d ln V was 1 or more, another meta-GGA found no magnetic order in half, and typically differed by a factor of two in the rest."}, "notes": ["The values leave out spin–orbit coupling.", "The remaining notes are on the crystal's structure and ground state.", "A real form can lie above another if it is made at high pressure or temperature. DFT can also misrank two forms, as r²SCAN puts rutile above anatase, and hcp Co above bcc.", "r²SCAN binds trivalent Yb too weakly, by about 0.6 eV for each Yb atom beyond its usual error, and divalent YbCl₂ by 0.4, in our tests against measurement. It also puts Yb's filled 4f levels too high, which narrows the gap of a compound of divalent Yb or closes it.", "r²SCAN+U can choose the wrong magnetic order, or give one to a crystal that really has none.", "With a U, an order of the d orbitals can distort a crystal far more than it really does."], "caution": "Some of these results are doubtful; see the notes after them.", "structure": {"cell": {"a": 5.996, "b": 3.456, "c": 8.594, "beta": 103.11}, "sites": [["Yb", "2a", 0, 0, 0], ["Fe", "4i", 0.2155, 0, 0.6432], ["O", "4i", 0.1293, 0, 0.3876], ["O", "4i", 0.2924, 0, 0.8727]], "relaxed_in": "r²SCAN+U (U = 2.5 eV on Fe)", "starting_structure": "a measured one from the Crystallography Open Database"}, "values": {"log_moment_slope_with_log_volume": null, "hydrostatic_bulk_modulus_GPa": null}, "ground_state": {"method": "r²SCAN+U", "program": "dft", "energy_above_hull_meV_per_atom": 29, "magnetic_order": "ferrimagnetic", "kind_of_order_is_decided_in_this_method": false}, "notes_on_the_results": {"notes": ["The moments end in another state, even with no strain, so the numbers that follow may be far off, and don't count as results. With 2% less and more volume (steps of 0.02 in ln V), and the shape and atoms relaxed, in the same magnetic order, the pressure changes by +3.40 and −3.05 GPa, which is a bulk modulus of 161 GPa. Each 1% of volume changes a by 0.34%, b by 0.35% and c by 0.30%, and the angles too. The integral of the spin density's size, which is 1.35 μB per atom, changes by −0.31% when squeezed and by +0.30% when stretched, but some spins turn over, so no slope is given.", "Its elastic constants didn't settle whether the structure is mechanically stable, and these results are for it with its symmetry kept.", "The remaining notes are on the crystal's structure and ground state.", "The crystal's structure is within 0.1 Å of space group R-3m.", "The crystal's relaxation began in space group R-3m with 7 atoms in the primitive cell, and didn't keep that symmetry.", "One compound that might be among its lowest competing phases, Yb₄Fe₉O₁₇ (structure by analogy, space group C2, with 30 atoms in its primitive cell), went uncalculated, so the energy above the hull may be too low.", "Another structure of this formula, one from the Materials Project in space group P2/m, lies 10 meV per atom below the crystal.", "The lowest calculated mixture of competing phases rests on the fitted energy of Fe, with which that metal's compounds are usually off by 0.1 eV for each of its atoms, and seldom by over 0.3. Alloys and other metal-rich compounds of Fe are left out in r²SCAN+U, and one of them might lower the mixture.", "The magnetic order is undecided, since the lowest states are too close to rank with confidence.", "The crystal comes out as a metal with its U, which suits insulators: a U favours moments, and an order of charges or orbitals that would open a gap can be missed."]}, "run_times": {"this_property": ["r²SCAN+U relaxation in a fixed cell, with its SCF unconverged, 9 runs (14 atoms, 540 k-points, spin-polarised): from 3.7 min to 8.9 min (2 steps) on 16 vCPUs (AMD EPYC), summing to 48 min.", "r²SCAN+U relaxation in a fixed cell, 9 runs (14 atoms, 540 k-points, spin-polarised): from 27 min (7 steps) to 58 min (13 steps) on 32 vCPUs, summing to 7.0 h.", "Together these used 236 vCPU-hours."]}}